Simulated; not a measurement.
{"series": "AlN with 16 In on cation sites, in a cell of 48 formula units, as a film", "what_changes": "the strain", "about": "These values are gathered from the members' own records, and the series may have further members that aren't given here. A pair of members is compared in the methods that have both. The methods disagree on it if two put it in opposite orders, each by more than any stated margin, and it's otherwise too close to tell if one is within that margin. Signs are counted likewise. A percentage is null where the mean size is within the margin. Agreement between methods doesn't show that they're right.", "quantities": [{"quantity": "the wurtzite phase's gap, in eV", "methods_and_checks": ["DFT, from structures that the learned potential PET-MAD proposed. Each semilocal functional has its own relaxations, and any other method is a single point on those of r²SCAN+rVV10. A film is a bulk cell, strained from its own composition's stress-free wurtzite phase. The gap counts a defect's level. The nearest checks against measurements follow. The HSE06 gap, against AlScN, AlBN, AlYN and ZnMgO films: 12% off on 13 values (mark 10%); the changes are 39% off; 7 of 8 go the right way. This missed our marks."], "members": [{"member": "-3%", "r²SCAN+rVV10": 2.44, "r²SCAN": 2.46, "PBEsol": 1.96, "LDA": 2.12, "HSE06": 3.24}, {"member": "-2%", "r²SCAN+rVV10": 2.46, "r²SCAN": 2.47, "PBEsol": 1.98, "LDA": 2.14, "HSE06": 3.25}, {"member": "-1%", "r²SCAN+rVV10": 2.46, "r²SCAN": 2.47, "PBEsol": 1.98, "LDA": 2.15, "HSE06": 3.25}, {"member": "0%", "r²SCAN+rVV10": 2.45, "r²SCAN": 2.46, "PBEsol": 1.98, "LDA": 2.15, "HSE06": 3.23}, {"member": "1%", "r²SCAN+rVV10": 2.39, "r²SCAN": 2.4, "PBEsol": 1.91, "LDA": 2.09, "HSE06": 3.16}, {"member": "2%", "r²SCAN+rVV10": 2.28, "r²SCAN": 2.29, "PBEsol": 1.8, "LDA": 1.98, "HSE06": 3.04}, {"member": "3%", "r²SCAN+rVV10": 2.17, "r²SCAN": 2.18, "PBEsol": 1.7, "LDA": 1.87, "HSE06": 2.92}], "agreement": {"margin": 0.03, "all methods": {"on_each_member's_sign": {"agree": 7, "disagree": 0}, "on_each_pair's_order": {"agree": 14, "disagree": 0, "too_close_to_tell": 7}}, "r²SCAN against r²SCAN+rVV10": {"on_each_member's_sign": {"agree": 7, "disagree": 0}, "on_each_pair's_order": {"agree": 15, "disagree": 0, "too_close_to_tell": 6}, "mean_difference": 0.0114, "mean_absolute_difference_as_percent_of_the_mean_size": 0.5, "mean_absolute_difference_in_changes_between_members_as_percent_of_their_mean_size": 2.3}, "PBEsol against r²SCAN+rVV10": {"on_each_member's_sign": {"agree": 7, "disagree": 0}, "on_each_pair's_order": {"agree": 15, "disagree": 0, "too_close_to_tell": 6}, "mean_difference": -0.477, "mean_absolute_difference_as_percent_of_the_mean_size": 20.1, "mean_absolute_difference_in_changes_between_members_as_percent_of_their_mean_size": 3.9}, "LDA against r²SCAN+rVV10": {"on_each_member's_sign": {"agree": 7, "disagree": 0}, "on_each_pair's_order": {"agree": 14, "disagree": 0, "too_close_to_tell": 7}, "mean_difference": -0.307, "mean_absolute_difference_as_percent_of_the_mean_size": 12.9, "mean_absolute_difference_in_changes_between_members_as_percent_of_their_mean_size": 8.5}, "HSE06 against r²SCAN+rVV10": {"on_each_member's_sign": {"agree": 7, "disagree": 0}, "on_each_pair's_order": {"agree": 15, "disagree": 0, "too_close_to_tell": 6}, "mean_difference": 0.777, "mean_absolute_difference_as_percent_of_the_mean_size": 32.7, "mean_absolute_difference_in_changes_between_members_as_percent_of_their_mean_size": 17.8}}}, {"quantity": "the barrier to uniform reversal by the layered hexagonal structure, in meV per formula unit", "methods_and_checks": ["DFT, from structures that the learned potential PET-MAD proposed. Each semilocal functional has its own relaxations, and any other method is a single point on those of r²SCAN+rVV10. A film is a bulk cell, strained from its own composition's stress-free wurtzite phase. A barrier is its top over the starting state, so it leaves out the larger climb from any lower structure on the way. Barriers have no measured values. The nearest checks against measurements follow, for r²SCAN+rVV10. The steepest slope of a uniform reversal's energy against its polarisation, in stress-free cells, against alloy films' coercive fields: 4.0 times as large on 9 values (mark 50%). This missed our marks. In clamped AlScN it's 6 times. Films switch by nuclei and moving walls. That slope's relative changes, against those of coercive fields: the changes are 39% off; 12 of 14 go the right way. This met our marks."], "members": [{"member": "-3%", "r²SCAN+rVV10": 691.9, "r²SCAN": 671.5, "PBEsol": 658.4, "LDA": 688.4, "HSE06": 675.8}, {"member": "-2%", "r²SCAN+rVV10": 654.6, "r²SCAN": 640.7, "PBEsol": 624.1, "LDA": 651.1, "HSE06": 643.4}, {"member": "-1%", "r²SCAN+rVV10": 590.6, "r²SCAN": 583.1, "PBEsol": 561.0, "LDA": 584.1, "HSE06": 582.6}, {"member": "0%", "r²SCAN+rVV10": 522.9, "r²SCAN": 519.7, "PBEsol": 494.1, "LDA": 513.2, "HSE06": 517.5}, {"member": "1%", "r²SCAN+rVV10": 457.1, "r²SCAN": 457.4, "PBEsol": 429.2, "LDA": 444.7, "HSE06": 454.2}, {"member": "2%", "r²SCAN+rVV10": 394.0, "r²SCAN": 397.3, "PBEsol": 367.4, "LDA": 379.6, "HSE06": 393.2}, {"member": "3%", "r²SCAN+rVV10": 333.5, "r²SCAN": 339.2, "PBEsol": 308.7, "LDA": 317.9, "HSE06": 334.6}], "agreement": {"margin": 2.0, "all methods": {"on_each_member's_sign": {"agree": 7, "disagree": 0}, "on_each_pair's_order": {"agree": 21, "disagree": 0}}, "r²SCAN against r²SCAN+rVV10": {"on_each_member's_sign": {"agree": 7, "disagree": 0}, "on_each_pair's_order": {"agree": 21, "disagree": 0}, "mean_difference": -5.1, "mean_absolute_difference_as_percent_of_the_mean_size": 1.5, "mean_absolute_difference_in_changes_between_members_as_percent_of_their_mean_size": 7.0}, "PBEsol against r²SCAN+rVV10": {"on_each_member's_sign": {"agree": 7, "disagree": 0}, "on_each_pair's_order": {"agree": 21, "disagree": 0}, "mean_difference": -28.8, "mean_absolute_difference_as_percent_of_the_mean_size": 5.5, "mean_absolute_difference_in_changes_between_members_as_percent_of_their_mean_size": 2.1}, "LDA against r²SCAN+rVV10": {"on_each_member's_sign": {"agree": 7, "disagree": 0}, "on_each_pair's_order": {"agree": 21, "disagree": 0}, "mean_difference": -9.37, "mean_absolute_difference_as_percent_of_the_mean_size": 1.8, "mean_absolute_difference_in_changes_between_members_as_percent_of_their_mean_size": 3.7}, "HSE06 against r²SCAN+rVV10": {"on_each_member's_sign": {"agree": 7, "disagree": 0}, "on_each_pair's_order": {"agree": 21, "disagree": 0}, "mean_difference": -6.19, "mean_absolute_difference_as_percent_of_the_mean_size": 1.2, "mean_absolute_difference_in_changes_between_members_as_percent_of_their_mean_size": 4.5}}}, {"quantity": "the barrier on the lowest free path found, in meV per formula unit", "methods_and_checks": ["DFT, from structures that the learned potential PET-MAD proposed. Each semilocal functional has its own relaxations, and any other method is a single point on those of r²SCAN+rVV10. A film is a bulk cell, strained from its own composition's stress-free wurtzite phase. A barrier is its top over the starting state, so it leaves out the larger climb from any lower structure on the way. On a free path the rows of atoms needn't reverse in step, so its barrier depends on the cell's size. The main method is r²SCAN+rVV10. The other methods have only the saddle that is highest in the main one. Barriers have no measured values. The nearest checks against measurements follow, for r²SCAN+rVV10. The steepest slope of a uniform reversal's energy against its polarisation, in stress-free cells, against alloy films' coercive fields: 4.0 times as large on 9 values (mark 50%). This missed our marks. In clamped AlScN it's 6 times. Films switch by nuclei and moving walls. That slope's relative changes, against those of coercive fields: the changes are 39% off; 12 of 14 go the right way. This met our marks."], "members": [{"member": "-3%", "r²SCAN+rVV10": 101.0, "r²SCAN": 92.8, "PBEsol": 99.3, "LDA": 105.4, "HSE06": 91.0}, {"member": "-2%", "r²SCAN+rVV10": 99.9, "r²SCAN": 92.8, "PBEsol": 98.7, "LDA": 104.8, "HSE06": 91.9}, {"member": "-1%", "r²SCAN+rVV10": 97.5, "r²SCAN": 90.8, "PBEsol": 96.1, "LDA": 101.9, "HSE06": 89.8}, {"member": "0%", "r²SCAN+rVV10": 95.8, "r²SCAN": 89.2, "PBEsol": 93.7, "LDA": 99.2, "HSE06": 87.7}, {"member": "1%", "r²SCAN+rVV10": 88.6, "r²SCAN": 83.4, "PBEsol": 85.3, "LDA": 90.0, "HSE06": 82.2}, {"member": "2%", "r²SCAN+rVV10": 87.0, "r²SCAN": 83.3, "PBEsol": 83.5, "LDA": 87.9, "HSE06": 83.3}, {"member": "3%", "r²SCAN+rVV10": 82.2, "r²SCAN": 79.1, "PBEsol": 78.7, "LDA": 82.6, "HSE06": 79.1}], "agreement": {"margin": 2.0, "all methods": {"on_each_member's_sign": {"agree": 7, "disagree": 0}, "on_each_pair's_order": {"agree": 16, "disagree": 0, "too_close_to_tell": 5}}, "r²SCAN against r²SCAN+rVV10": {"on_each_member's_sign": {"agree": 7, "disagree": 0}, "on_each_pair's_order": {"agree": 16, "disagree": 0, "too_close_to_tell": 5}, "mean_difference": -5.8, "mean_absolute_difference_as_percent_of_the_mean_size": 6.2, "mean_absolute_difference_in_changes_between_members_as_percent_of_their_mean_size": 25.9}, "PBEsol against r²SCAN+rVV10": {"on_each_member's_sign": {"agree": 7, "disagree": 0}, "on_each_pair's_order": {"agree": 18, "disagree": 0, "too_close_to_tell": 3}, "mean_difference": -2.39, "mean_absolute_difference_as_percent_of_the_mean_size": 2.6, "mean_absolute_difference_in_changes_between_members_as_percent_of_their_mean_size": 13.9}, "LDA against r²SCAN+rVV10": {"on_each_member's_sign": {"agree": 7, "disagree": 0}, "on_each_pair's_order": {"agree": 18, "disagree": 0, "too_close_to_tell": 3}, "mean_difference": 2.83, "mean_absolute_difference_as_percent_of_the_mean_size": 3.0, "mean_absolute_difference_in_changes_between_members_as_percent_of_their_mean_size": 25.8}, "HSE06 against r²SCAN+rVV10": {"on_each_member's_sign": {"agree": 7, "disagree": 0}, "on_each_pair's_order": {"agree": 17, "disagree": 0, "too_close_to_tell": 4}, "mean_difference": -6.71, "mean_absolute_difference_as_percent_of_the_mean_size": 7.2, "mean_absolute_difference_in_changes_between_members_as_percent_of_their_mean_size": 34.1}}}, {"quantity": "the polarisation that reverses by the layered hexagonal structure, in μC/cm²", "methods_and_checks": ["DFT, from structures that the learned potential PET-MAD proposed. Each semilocal functional has its own relaxations, and any other method is a single point on those of r²SCAN+rVV10. A film is a bulk cell, strained from its own composition's stress-free wurtzite phase. The nearest checks against measurements follow, for r²SCAN+rVV10. The polarisation, against the remanent one of AlScN, AlBN, AlYN, AlGdN, GaScN and ZnMgO films: 7% off on 15 values (mark 10%); the changes are 37% off; 6 of 6 go the right way. This met our marks."], "members": [{"member": "-3%", "r²SCAN+rVV10": 140.0, "r²SCAN": 139.3, "PBEsol": 139.8, "LDA": 142.5}, {"member": "-2%", "r²SCAN+rVV10": 135.1, "r²SCAN": 134.4, "PBEsol": 134.9, "LDA": 137.4}, {"member": "-1%", "r²SCAN+rVV10": 130.3, "r²SCAN": 129.8, "PBEsol": 130.1, "LDA": 132.5}, {"member": "0%", "r²SCAN+rVV10": 125.7, "r²SCAN": 125.3, "PBEsol": 125.5, "LDA": 127.8}, {"member": "1%", "r²SCAN+rVV10": 121.2, "r²SCAN": 120.9, "PBEsol": 121.0, "LDA": 123.1}, {"member": "2%", "r²SCAN+rVV10": 116.8, "r²SCAN": 116.7, "PBEsol": 116.6, "LDA": 118.6}, {"member": "3%", "r²SCAN+rVV10": 112.5, "r²SCAN": 112.4, "PBEsol": 112.2, "LDA": 114.0}], "agreement": {"margin": 0.3, "all methods": {"on_each_member's_sign": {"agree": 7, "disagree": 0}, "on_each_pair's_order": {"agree": 21, "disagree": 0}}, "r²SCAN against r²SCAN+rVV10": {"on_each_member's_sign": {"agree": 7, "disagree": 0}, "on_each_pair's_order": {"agree": 21, "disagree": 0}, "mean_difference": -0.4, "mean_absolute_difference_as_percent_of_the_mean_size": 0.3, "mean_absolute_difference_in_changes_between_members_as_percent_of_their_mean_size": 2.5}, "PBEsol against r²SCAN+rVV10": {"on_each_member's_sign": {"agree": 7, "disagree": 0}, "on_each_pair's_order": {"agree": 21, "disagree": 0}, "mean_difference": -0.214, "mean_absolute_difference_as_percent_of_the_mean_size": 0.2, "mean_absolute_difference_in_changes_between_members_as_percent_of_their_mean_size": 0.2}, "LDA against r²SCAN+rVV10": {"on_each_member's_sign": {"agree": 7, "disagree": 0}, "on_each_pair's_order": {"agree": 21, "disagree": 0}, "mean_difference": 2.04, "mean_absolute_difference_as_percent_of_the_mean_size": 1.6, "mean_absolute_difference_in_changes_between_members_as_percent_of_their_mean_size": 3.4}}}]}